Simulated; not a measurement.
{"formula": "La3Sc4Ga4", "space_group": "Immm", "property": "magnetic moments under pressure", "method": {"name": "r²SCAN, from cells of slightly less and more volume with the shape and atoms relaxed, at 0 K", "program": "dft", "known_error": "In our tests of r²SCAN on three strongly magnetic metals, the net moment's fall with pressure was within 12% of the measured one in two of them, but three times too small in YFe₂, and in 29 crystals whose d ln m/d ln V was 1 or more, another meta-GGA found no magnetic order in half, and typically differed by a factor of two in the rest."}, "notes": ["The remaining notes are on the crystal's structure and ground state.", "r²SCAN can give a metal moments that are too large, or that the real one lacks, and can choose the wrong order."], "caution": "The crystal's structure or ground state is in some doubt; see the notes after the results.", "structure": {"cell": {"a": 4.654, "b": 7.595, "c": 15.706}, "sites": [["La", "2a", 0, 0, 0], ["La", "4j", 0.5, 0, 0.387], ["Sc", "8l", 0, 0.2964, 0.3265], ["Ga", "4h", 0, 0.184, 0.5], ["Ga", "4i", 0, 0, 0.2129]], "relaxed_in": "r²SCAN", "starting_structure": "a calculated one from the Alexandria database"}, "values": {"log_moment_slope_with_log_volume": 1.78, "hydrostatic_bulk_modulus_GPa": 56.8}, "ground_state": {"method": "r²SCAN", "program": "dft", "energy_above_hull_meV_per_atom": 48, "magnetic_order": "ferromagnetic", "kind_of_order_is_decided_in_this_method": false}, "notes_on_the_results": {"notes": ["With 2% less and more volume (steps of 0.02 in ln V), and the shape and atoms relaxed, in the same magnetic order, the pressure changes by +1.18 and −1.09 GPa, which is a bulk modulus of 56.8 GPa. Each 1% of volume changes a by 0.21%, b by 0.57% and c by 0.23%.", "The integral of the spin density's size, which is 0.26 μB per atom, changes by −3.48% when squeezed and by +3.64% when stretched, so d ln m/d ln V is 1.78. The net moment changes by −0.083 and +0.083 μB per formula unit.", "The remaining notes are on the crystal's structure and ground state.", "The magnetic order is undecided, since the lowest states are too close to rank with confidence."]}, "run_times": {"this_property": ["r²SCAN relaxation in a fixed cell, 6 runs (11 atoms, 384 k-points, spin-polarised): from 36 s (2 steps) to 1.9 min (3 steps) on 16 vCPUs, summing to 8.9 min."]}}